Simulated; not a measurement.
{"formula": "CeTiSbO6", "space_group": "P312", "property": "relaxed structure and formation energy", "method": {"name": "r²SCAN+U (U = 1 eV on Ce and 1.4 eV on Ti)", "program": "dft", "known_error": "On oxides and halides of Ce and uranium in our tests, it missed measured formation enthalpies by 0.04 eV per atom on average."}, "notes": ["A learned potential took the relaxation's first steps, and DFT finished it. No distortion of lower symmetry was looked for, except any that an order of spins or orbitals brings, so the crystal may be unstable against one.", "The values with spin–orbit coupling rest on a further run, with no atom moved and the spins started along c. All the others leave it out.", "The hull is built from a list of measured and predicted phases of these elements, in the same method. Most of those were relaxed by a learned potential and then loosely by DFT, which in a few left the potential's cell as it was.", "The energies of the metals with a U, and of O₂, F₂ and Cl₂, each have a shift that is fitted to measured formation enthalpies.", "The formation energy is relative to Ce's fitted energy, Ti's fitted energy, rhombohedral Sb and O₂'s fitted energy.", "Our list of phases has no other structure of this formula, so none was compared.", "The electrons with a U may settle in several states, and this is the lowest that a search found in this cell. The moment on Ce is the spin alone, without the orbital moment, which opposes the spin and is usually larger.", "The formation energy isn't corrected for spin–orbit coupling.", "In our tests on UO₂, CeO₂ and CeF₃, the gap in r²SCAN+U was about 1 to 3 eV too narrow (against the measured gaps in Chen and Kaltsoyannis, J. Phys. Chem. C 126, 11426, 2022; Lukens et al., Chemical Science, 2023; and Itoh et al., Journal of Luminescence, 2009).", "r²SCAN+U can choose the wrong magnetic order, or give one to a crystal that really has none."], "caution": "Some of these results are doubtful; see the notes after them.", "structure": {"cell": {"a": 5.224, "c": 5.122}, "sites": [["Ce", "1a", 0, 0, 0], ["Ti", "1d", "1/3", "2/3", 0.5], ["Sb", "1f", "2/3", "1/3", 0.5], ["O", "6l", 0.0016, 0.3728, 0.2872]], "relaxed_in": "r²SCAN+U (U = 1 eV on Ce and 1.4 eV on Ti)", "before_relaxation": {"source": "a guess, made by putting other elements into another crystal's structure, and relaxing or resizing it with learned potentials", "space_group": "P312", "cell": {"a": 5.22, "c": 5.118}, "sites": [["Ce", "1a", 0, 0, 0], ["Ti", "1d", "1/3", "2/3", 0.5], ["Sb", "1f", "2/3", "1/3", 0.5], ["O", "6l", 0.0016, 0.372, 0.2869]]}}, "values": {"formation_energy_eV_per_atom": -2.895, "energy_above_hull_meV_per_atom": 0, "band_gap_eV": 0.85, "gap_is_direct": true, "least_direct_gap_eV": 0.85, "density_g_per_cm3": 5.56, "volume_Å3_per_atom": 13.45, "magnetic_order": "ferromagnetic", "kind_of_order_is_decided_in_this_method": false, "net_moment_μB_per_formula_unit": 1.0, "band_gap_with_spin_orbit_eV": 0.81, "dimensions_of_bonding": 3, "is_polar": false, "nearest_neighbours_Å": {"Ti–O": 1.97, "Sb–O": 1.98, "Ce–O": 2.44}, "neighbours": {"Ce": "6 O at 2.44 Å [CeO₆ octahedron]", "Ti": "6 O at 1.97 Å [TiO₆ octahedron, angles 81 to 95°]", "Sb": "6 O at 1.98 Å [SbO₆ octahedron, angles 80 to 95°]", "O": "1 Ti at 1.97 Å, 1 Sb at 1.98 Å (Ti–O–Sb 99°) and 1 Ce at 2.44 Å"}, "shortest_distances_of_other_pairs_Å": {"Ti–Sb": 3.02, "Ce–Ti": 3.96, "Ce–Sb": 3.96}, "lowest_mixture_of_other_formulas": [{"formula": "CeSb5O12", "space_group": "R-3m", "share_of_atoms": 0.4, "formation_energy_eV_per_atom": -1.969, "structure_is_by_analogy": true}, {"formula": "TiO2", "space_group": "I4_1/amd", "share_of_atoms": 0.333, "formation_energy_eV_per_atom": -3.301, "structure_is_from": "the Materials Project"}, {"formula": "CeO2", "space_group": "Fm-3m", "share_of_atoms": 0.267, "formation_energy_eV_per_atom": -3.768, "structure_is_from": "the Materials Project"}], "energy_above_that_mixture_meV_per_atom": -2}, "notes_on_the_results": {"notes": ["Another state ties with parallel spins, which are shown by convention.", "The lowest orders that were compared lie within 1 meV per magnetic atom of each other, so in this method the crystal would order only below about 10 K, if at all, unless other pairs of spins couple more strongly.", "Through its 6 O, Ce shares corners with 6 Ti and 6 Sb. Through its 6 O, Ti shares edges with 3 Sb, and corners with 6 Ce. Through its 6 O, Sb shares edges with 3 Ti, and corners with 6 Ce.", "The TiO₂ in the mixture lies 8 meV per atom below its usual form, which is in space group P4_2/mnm (COD 9001681).", "The relaxed crystal is itself among the listed phases, one built by analogy with a form of LaTiSbO₆.", "The magnetic order is undecided, since the lowest states are too close to rank with confidence.", "Occupations of the f and d shells' natural orbitals, out of 1 for each spin, with U = 1 eV on Ce and 1.4 eV on Ti: Ce, majority 1.00, 0.03 × 3, 0.01 × 2, 0.00 and minority 0.02 × 3, 0.01 × 2, 0.00 × 2; Ti, 0.30 × 2, 0.16 × 2, 0.14 in both spins.", "The band gap is direct, at Γ. Both edges of the gap belong to the majority spin."]}, "run_times": {"relaxation_and_ground_state": ["The learned potential PET-MAD, first guess at the structure, which DFT may not use (9 atoms): 17 s on 4 vCPUs (AMD EPYC).", "r²SCAN+U single point, 11 runs: from 13 s (9 atoms, 4×4×4 k-mesh, spin-polarised, light settings) to 2.2 min (9 atoms, 384 k-points, spin-polarised) on 4 vCPUs (Intel Xeon), summing to 9.3 min.", "r²SCAN+U single point, 4 runs (spin-polarised): from 21 s (18 atoms, 96 k-points, light settings) to 87 s (36 atoms, 48 k-points, light settings) on 16 vCPUs (Intel Xeon), summing to 3.0 min.", "r²SCAN+U search for the lowest filling of the orbitals, 2 runs (9 atoms, 3×3×3 k-mesh, spin-polarised, light settings): 13 to 17 s each on 4 vCPUs (Intel Xeon).", "r²SCAN+U relaxation (9 atoms, 150 k-points, spin-polarised, 5 steps): 51 s on 16 vCPUs (Intel Xeon).", "r²SCAN+U single point with band energies (9 atoms, 392 k-points, bands at 136 k-points, spin-polarised): 46 s on 16 vCPUs (Intel Xeon).", "r²SCAN+U single point with band energies, 2 runs (9 atoms, spin-polarised): 45 s (5×5×5 k-mesh, bands at 11 k-points) and 99 s (392 k-points, bands at 3 k-points) on 4 vCPUs (Intel Xeon).", "r²SCAN+U+SOC single point with band energies (9 atoms, 5×5×5 k-mesh, bands at 11 k-points): 2.6 min on 4 vCPUs (Intel Xeon).", "Together these used 2.2 vCPU-hours."]}}